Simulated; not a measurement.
{"formula": "Ba3MgMo2O9", "space_group": "C2", "property": "lattice thermal conductivity", "of": {"temperature_K": 300}, "method": {"name": "the phonons' Boltzmann equation with three-phonon, four-phonon and isotope scattering but none by spins, and wave-like tunnelling between branches, on forces from r²SCAN+U", "program": "The DFT code, phono3py 4.13 and FourPhonon 1.3, with our own scripts for the force constants", "known_error": "Our test against measurement left out runs that failed such a check."}, "notes": ["The crystal is taken as perfectly ordered, and any mixing of its elements on one kind of site, as in a solid solution, would usually lower the conductivity, and greatly if their masses differ widely.", "The forces are those of the antiferromagnetic state that was calculated, at 0 K. Heat that the spins carry is left out, and so is their scattering of phonons. That scattering would lower the lattice's part, above all where the spins are disordered. In our test at 300 K, MnF₂, MnO and MnTe, and NiO and Fe₂O₃ with a U, came out at 0.7 to 1.4 times their measured conductivities, but Cr₂O₃ at 3.4 times.", "An element's sites are numbered in the order in which the structure lists them.", "Wavevectors q are in the reciprocal axes of the conventional cell.", "The remaining notes are on the crystal's structure and ground state.", "The gap in r²SCAN+U may be too narrow, but a U on Mo or W can also open a gap in a crystal that is really a metal.", "r²SCAN+U can choose the wrong magnetic order, or give one to a crystal that really has none.", "A U can give moments to a compound with one d electron that really has none, as it does the metal SrVO₃, and VO₂, whose ions really pair.", "With a U, an order of the d orbitals can distort a crystal far more than it really does."], "caution": "Some of these results are doubtful; see the notes after them.", "structure": {"cell": {"a": 10.031, "b": 5.716, "c": 7.052, "beta": 90.93}, "sites": [["Ba", "2a", 0, 0, 0], ["Ba", "4c", 0.1665, 0.4946, 0.3361], ["Mg", "2b", 0, 0.9993, 0.5], ["Mo", "4c", 0.1658, 0.4945, 0.8248], ["O", "2a", 0, 0.4987, 0], ["O", "4c", 0.0862, 0.2519, 0.6735], ["O", "4c", 0.0877, 0.736, 0.681], ["O", "4c", 0.1726, 0.9913, 0.3285], ["O", "4c", 0.247, 0.2735, 0.0012]], "relaxed_in": "r²SCAN+U (U = 2.7 eV on Mo)", "starting_structure": "a calculated one from the Alexandria database"}, "values": {"conductivity_W_per_m_K": null}, "ground_state": {"method": "r²SCAN+U", "program": "dft", "energy_above_hull_meV_per_atom": 12, "magnetic_order": "antiferromagnetic"}, "notes_on_the_results": {"notes": ["Those differ slightly, which adds to the error of any difference between the runs, and can by itself fail a check.", "The conductivity isn't settled, since the fitted force constants miss the cubic forces by 29.5%, where the limit is 25%. That is a failure of the fit, which in a magnet or a metal can come of the electrons changing their state as the atoms move.", "The solution itself came to 5.21 W/(m K), as a mean over directions. That and the figures below may be far off, and count as no values. The force constants were fitted to the forces in 68 randomly displaced supercells, with Born charges found by perturbation theory with PBEsol+U, on the crystal as relaxed in that, with a U of 4.38 eV on Mo.", "By direction, the solution came to 5.01 W/(m K) along a, 5.77 along b and 4.84 along c, and its principal values are 4.56, 5.30 and 5.77. The lowest lies 38° from c.", "The heat capacity is 2.49 MJ/(m³ K). In displacements as large as classical thermal motion's, the cubic forces are 17% of the harmonic ones. The strongest bonds set that figure, which says little of a loosely held atom. Over all the modes, most of which carry little heat, the phonons' widths are on average 1.9% of their frequencies. Four-phonon collisions make 3% of the scattering of those that carry the heat.", "Half of the heat is carried by phonons below 61 cm⁻¹, and nine tenths below 190, in a spectrum that reaches 777. Half is carried by free paths of over 53 nm, in modes that hold 0.48% of the heat capacity. Half is carried by phonons that are faster than 3.2 km/s, and half by those that live longer than 14 ps. These medians follow whichever modes still carry the heat, so more scattering can raise them.", "By frequency, in steps of 50 cm⁻¹ from zero, the shares of the heat are 37, 43, 5, 6, 4 and 2%, with 4% above 300. By branch, counted from the lowest at each wavevector, the first 6 carry 21, 29, 27, 2, 1 and 1%, and the other 39 together 19%.", "These are the 8 modes with the largest shares of the heat on this mesh of 490 wavevectors, each with its number of equivalent wavevectors, its frequency, speed and lifetime, and their joint share: branch 3 at q = (1/5, 0, 0), ×2, 40 cm⁻¹, 5.8 km/s, 44 ps, 4.2%; branch 3 at q = (0, 0, 1/7), ×2, 42 cm⁻¹, 6.0 km/s, 40 ps, 4.1%; branch 3 at q = (0, 1/7, 0), ×2, 51 cm⁻¹, 5.7 km/s, 29 ps, 3.6%; branch 3 at q = (1/5, 1/7, 0), ×4, 64 cm⁻¹, 5.4 km/s, 20 ps, 3.3%; branch 2 at q = (0, 1/7, 0), ×2, 32 cm⁻¹, 3.7 km/s, 61 ps, 3.2%; branch 3 at q = (0, 1/7, 1/7), ×4, 64 cm⁻¹, 5.4 km/s, 18 ps, 3.0%; branch 2 at q = (0, 1/7, 1/7), ×4, 38 cm⁻¹, 3.4 km/s, 34 ps, 2.3%; branch 2 at q = (1/5, 1/7, 0), ×4, 37 cm⁻¹, 3.3 km/s, 28 ps, 1.9%. The modes nearest Γ also stand for the longer waves that the mesh misses, so their shares, and those of the lowest frequencies, depend on the mesh.", "It would be 3% higher without four-phonon scattering, 1% higher with one isotope of each element, and the same by relaxation times. Tunnelling between modes gives 8% of it, or 0.42 W/(m K), which is left out of the shares of the heat above. Our own correction for the longest sound waves, which phono3py's mesh samples poorly, gives 16% of the conductivity. In grains of 100 nm, whose walls scatter every phonon, it is 3.43 W/(m K), or 66% as much. That includes 0.42 W/(m K) of tunnelling, which was calculated again with the walls' scattering added to the modes' widths. Of the heat in those grains, tunnelling aside, half is carried below 73 cm⁻¹ and nine tenths below 238, and the lowest three branches carry 65%. With tunnelling, the conductivity within such a grain is 3.31 W/(m K) along a, 3.76 along b and 3.21 along c. Tunnelling isn't calculated again for the mean values without four-phonon scattering and with one isotope of each element, but is held at 0.42 W/(m K).", "By the fitted force constants, the lowest optical mode at Γ is 104 cm⁻¹, moving the atoms mostly along c, with 96% of its kinetic energy on Ba (70% on Ba1 and 25% on Ba2); and the lowest mode of the waves that double the cell, at q = (0, 0, 1/2), is 64 cm⁻¹, moving the atoms mostly along a, with 64% of its kinetic energy on Ba (38% on Ba1 and 26% on Ba2), 24% on Mo and 12% on O. A mode can be low because its atoms are heavy, so these shares needn't show which atom is held most loosely.", "A separate calculation of its harmonic spectrum, by frozen waves, found no imaginary mode at its own wavevectors.", "The remaining notes are on the crystal's structure and ground state.", "The crystal's relaxation began in space group P-3m1 with 15 atoms in the primitive cell, and didn't keep that symmetry."]}, "run_times": {"this_property": ["Drawing of randomly displaced supercells: 3 s on 4 vCPUs (AMD EPYC).", "r²SCAN+U single point, 71 runs (spin-polarised): from 48 s (90 atoms, 6 k-points) to 11 min (150 atoms, 12 k-points) on 16 vCPUs (AMD EPYC), summing to 3.3 h.", "r²SCAN+U single point, 3 runs (150 atoms, spin-polarised): from 11 min (4 k-points) to 50 min (6 k-points) on 16 vCPUs (AMD EPYC), summing to 84 min.", "PBEsol+U single point, 2 runs (30 atoms, 24 k-points, spin-polarised): 26 to 28 s each on 4 vCPUs (AMD EPYC).", "PBEsol+U single point (30 atoms, 128 k-points, spin-polarised): 42 s on 16 vCPUs (AMD EPYC).", "PBEsol+U search for the lowest filling of the orbitals (30 atoms, 8 k-points, spin-polarised, light settings): 2.2 min on 4 vCPUs (AMD EPYC).", "PBEsol+U relaxation, 2 runs (30 atoms, spin-polarised): 34 s (96 k-points, 2 steps) and 44 s (48 k-points, 10 steps) on 16 vCPUs (AMD EPYC).", "PBEsol+U single point with band energies, 3 runs (30 atoms, 96 k-points, spin-polarised): from 38 s (bands at 30 k-points) to 71 s (bands at 118 k-points) on 16 vCPUs (AMD EPYC), summing to 2.5 min.", "PBEsol+U DFPT permittivity and Born charges with their ground state (30 atoms, 96 k-points, further k-points of its own for the field's response, spin-polarised): 3.6 min on 16 vCPUs (AMD EPYC).", "phono3py and FourPhonon, phonon Boltzmann transport with three-phonon scattering and randomly sampled four-phonon processes, after a fit of force constants to given forces (15 atoms, 490 three-phonon q-points): 9.4 min on 16 vCPUs (AMD EPYC).", "Together these used 79 vCPU-hours."]}}